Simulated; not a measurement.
{"formula": "Sr7H12Br2", "space_group": "P-6", "property": "second-order optical susceptibility", "method": {"name": "r²SCAN perturbation theory to third order, for the electrons at low frequency with the ions held", "program": "The DFT code, with our own scripts for the figures over directions", "known_error": "In our tests on 17 crystals with gaps over 1.5 eV in r²SCAN, a main entry was typically 15% from the one measured with infrared light and at worst 3 times it, in NaNO₂, and small entries were far rougher."}, "notes": ["The response has local fields but no excitons, and keeps r²SCAN's own gap, which is about 4.3 eV on its k-mesh, though a mesh can miss the band edges.", "d is half of χ⁽²⁾, in Voigt's notation with x along a and z along c. Symmetry, and Kleinman's at low frequency, gives the entries that aren't listed, and all change sign in the inverted crystal.", "A powder's d is Kurtz and Perry's root mean square over orientations, which ignores phase matching. The largest d is a size, without its sign.", "Miller's ratio is the powder's d over the cube of the mean linear susceptibility.", "The remaining notes are on the crystal's structure and ground state.", "The gap in r²SCAN is typically 20 to 30% too narrow, by our tests."], "structure": {"cell": {"a": 10.047, "c": 4.003}, "sites": [["Sr", "1a", 0, 0, 0], ["Sr", "3j", 0.4079, 0.1001, 0], ["Sr", "3k", 0.1098, 0.7169, 0.5], ["H", "3j", 0.121, 0.2746, 0], ["H", "3j", 0.4236, 0.3622, 0], ["H", "3k", 0.0501, 0.4396, 0.5], ["H", "3k", 0.2135, 0.1088, 0.5], ["Br", "1c", "1/3", "2/3", 0], ["Br", "1f", "2/3", "1/3", 0.5]], "relaxed_in": "r²SCAN", "starting_structure": "a calculated one from the Materials Project"}, "values": {"powder_d_pm_per_V": 0.47, "largest_d_with_pump_and_harmonic_polarised_alike_pm_per_V": 0.69, "light_polarised_for_that_d": "at θ = 90° from z and φ = −13° from x", "d_pm_per_V": {"d11": 0.53, "d22": 0.44}, "refractive_indices_for_light_polarised": {"across c": 1.948, "along c": 1.927}, "miller_ratio_pm_per_V": 0.022}, "ground_state": {"method": "r²SCAN", "program": "dft", "energy_above_hull_meV_per_atom": 0, "magnetic_order": "none"}, "run_times": {"this_property": ["r²SCAN DFPT Raman tensors and χ⁽²⁾ with their ground state (21 atoms, 16 k-points, 72-point k-mesh for the density and further k-points of its own for the field's response): 52 s on 16 vCPUs (AMD EPYC)."]}}